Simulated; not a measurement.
{"formula": "KFeSe2", "space_group": "C2/c", "property": "lattice thermal conductivity", "of": {"temperature_K": 300}, "method": {"name": "the phonons' Boltzmann equation with three-phonon, four-phonon and isotope scattering but none by spins, and wave-like tunnelling between branches, on forces from r²SCAN+rVV10", "program": "The DFT code, phono3py 4.13 and FourPhonon 1.3, with our own scripts for the force constants", "known_error": "In our test of r²SCAN near 300 K on 44 crystals that are bonded in three dimensions, it lay typically 13% above single crystals' measured values and 50% above polycrystals', and one in ten was off by a factor of 2. None of those was a metal or a magnet, or held hydrogen."}, "notes": ["The crystal is taken as perfectly ordered, and any mixing of its elements on one kind of site, as in a solid solution, would usually lower the conductivity, and greatly if their masses differ widely.", "The conductivity is a mean over directions, for the perfect lattice as it is at 0 K, whether or not that survives to this temperature.", "The force constants were fitted to the forces in 178 randomly displaced supercells, with Born charges found by perturbation theory with PBEsol+U, on the crystal as relaxed in that, with a U of 3.5 eV on Fe.", "The forces are those of the antiferromagnetic state that was calculated, at 0 K. Heat that the spins carry is left out, and so is their scattering of phonons. That scattering would lower the lattice's part, above all where the spins are disordered. In our test at 300 K, MnF₂, MnO and MnTe, and NiO and Fe₂O₃ with a U, came out at 0.7 to 1.4 times their measured conductivities, but Cr₂O₃ at 3.4 times.", "The strongest bonds set the cubic forces' share, which says little of a loosely held atom.", "The carriers' medians are weighted by the heat that each mode carries, and that of the free path needn't be the product of the other two. These medians follow whichever modes still carry the heat, so more scattering can raise them.", "The carriers' speed along a direction is only its part that way, and the figures that name no direction are of the mean.", "Branches are counted from the lowest at each wavevector.", "The phonons' mesh has 1,170 wavevectors, and a listed mode's share of the heat is that of all its equivalent wavevectors together. The modes nearest Γ also stand for the longer waves that the mesh misses, so their shares, and those of the lowest frequencies, depend on the mesh. The four-phonon rates are sampled at random, so the lifetime and share of a mode that is scattered mostly that way can be far off.", "Tunnelling between branches is in the conductivity, and is left out of the shares of the heat and of the medians.", "The heat capacity and the diffusivity too are the vibrations' alone.", "Wavevectors q are in the reciprocal axes of the conventional cell. After ≡ comes the shortest equivalent one.", "The remaining notes are on the crystal's structure and ground state.", "Without a U, the gap in r²SCAN+rVV10 of a compound with moments on an open d shell can be several times too narrow.", "r²SCAN+rVV10 can choose the wrong magnetic order, or give one to a crystal that really has none."], "caution": "Some of these results are doubtful; see the notes after them.", "structure": {"cell": {"a": 7.244, "b": 11.594, "c": 5.636, "beta": 113.94}, "sites": [["K", "4e", 0, 0.1382, 0.25], ["Fe", "4e", 0, 0.5037, 0.25], ["Se", "8f", 0.2027, 0.3855, 0.1116]], "relaxed_in": "r²SCAN+rVV10", "starting_structure": "a calculated one from the Materials Project"}, "values": {"conductivity_W_per_m_K": 1.2, "conductivity_by_axis_W_per_m_K": {"a": 0.96, "b": 0.6, "c": 2.2}, "principal_conductivities_W_per_m_K": [0.6, 0.77, 2.3], "isotopically_pure_conductivity_W_per_m_K": 1.2, "conductivity_in_100_nm_grains_W_per_m_K": 1.0, "conductivity_by_axis_within_one_100_nm_grain_W_per_m_K": {"a": 0.82, "b": 0.51, "c": 2.0}, "frequency_below_which_heat_is_carried_in_100_nm_grains_cm-1": {"50%": 48, "90%": 255}, "percent_of_heat_by_the_lowest_three_branches_in_100_nm_grains": 53, "lattice_thermal_diffusivity_mm2_per_s": 0.83, "isochoric_heat_capacity_MJ_per_m3_K": 1.46, "heat_carriers": {"median_free_path_nm": 7.8, "median_speed_km_per_s": 1.6, "median_lifetime_ps": 4.3, "percent_of_heat_capacity_that_carries_half_the_heat": 2.6}, "heat_carriers_along_the_best_direction": {"median_speed_km_per_s": 1.4, "median_lifetime_ps": 3.3, "percent_of_heat_capacity_that_carries_half_the_heat": 3.0}, "heat_carriers_along_the_worst_direction": {"median_speed_km_per_s": 1.1, "median_lifetime_ps": 6.2, "percent_of_heat_capacity_that_carries_half_the_heat": 0.48}, "frequency_below_which_heat_is_carried_cm-1": {"50%": 41, "90%": 237}, "percent_of_heat_by_frequency_cm-1": {"0 to 50": 57, "50 to 100": 22, "100 to 150": 7, "150 to 200": 3, "200 to 250": 2, "250 to 300": 9, "over 300": 1}, "percent_of_heat_by_branch": {"1": 22, "2": 17, "3": 19, "4": 10, "5": 3, "6": 3, "7 to 24": 25}, "modes_that_carry_the_most_heat": [{"branch": 3, "at": "q = (1/9, 0, 0)", "equivalent_wavevectors": 2, "frequency_cm-1": 16, "speed_km_per_s": 2.8, "lifetime_ps": 40, "percent_of_heat": 1.7}, {"branch": 3, "at": "q = (0, 1/5, 1/13)", "equivalent_wavevectors": 4, "frequency_cm-1": 22, "speed_km_per_s": 3.4, "lifetime_ps": 16, "percent_of_heat": 1.7}, {"branch": 3, "at": "q = (0, 0, 1/13)", "equivalent_wavevectors": 2, "frequency_cm-1": 20, "speed_km_per_s": 4.0, "lifetime_ps": 20, "percent_of_heat": 1.6}, {"branch": 2, "at": "q = (1/9, 1/5, 0)", "equivalent_wavevectors": 4, "frequency_cm-1": 14, "speed_km_per_s": 2.5, "lifetime_ps": 17, "percent_of_heat": 1.0}, {"branch": 1, "at": "q = (0, 0, 1/13)", "equivalent_wavevectors": 2, "frequency_cm-1": 6, "speed_km_per_s": 1.5, "lifetime_ps": 93, "percent_of_heat": 1.0}, {"branch": 1, "at": "q = (0, 1/5, 0)", "equivalent_wavevectors": 2, "frequency_cm-1": 6, "speed_km_per_s": 0.96, "lifetime_ps": 160, "percent_of_heat": 0.9}, {"branch": 3, "at": "q = (1/9, 0, −1/13)", "equivalent_wavevectors": 2, "frequency_cm-1": 20, "speed_km_per_s": 3.6, "lifetime_ps": 13, "percent_of_heat": 0.9}, {"branch": 1, "at": "q = (1/9, 0, −1/13)", "equivalent_wavevectors": 2, "frequency_cm-1": 11, "speed_km_per_s": 1.9, "lifetime_ps": 48, "percent_of_heat": 0.9}], "heat_capacity_weighted_anharmonic_linewidth_percent_of_frequency": 3.3, "cubic_forces_at_classical_thermal_displacements_percent_of_harmonic": 23, "four_phonon_percent_of_heat_carrying_phonons_scattering": 18, "tunnelling_percent_of_conductivity": 9}, "ground_state": {"method": "r²SCAN+rVV10", "program": "dft", "energy_above_hull_meV_per_atom": 0, "magnetic_order": "antiferromagnetic"}, "notes_on_the_results": {"notes": ["The direction of the lowest principal value lies along b.", "The conductivity would be 26% higher without four-phonon scattering, and 2% lower in the relaxation-time approximation.", "Our own correction for the longest sound waves, which phono3py's mesh samples poorly, gives 7% of the conductivity.", "The grains' walls are taken to scatter every phonon. The conductivity in grains includes 0.11 W/(m K) of tunnelling, which was calculated again with the walls' scattering added to the modes' widths. The values by axis within one grain include tunnelling.", "Tunnelling isn't calculated again for the mean values without four-phonon scattering and with one isotope of each element, but is held at 0.11 W/(m K).", "By the fitted force constants, the lowest optical mode at Γ is 39 cm⁻¹, with 90% of its kinetic energy on Se and 10% on K; and the lowest mode of the waves that double the cell, at the zone-boundary point q = (1, 0, 0) ≡ (0, 1, 0), is 19 cm⁻¹, with 66% of its kinetic energy on Se, 24% on Fe and 11% on K. Under 40 cm⁻¹ the fit can be off by tens of cm⁻¹, and can hide a weak instability. A mode can be low because its atoms are heavy, so these shares needn't show which atom is held most loosely.", "A separate calculation of its harmonic spectrum, by frozen waves, found no imaginary mode at its own wavevectors."]}, "run_times": {"this_property": ["Drawing of randomly displaced supercells: 1 s on 4 vCPUs (AMD EPYC).", "r²SCAN+rVV10 single point, 182 runs (spin-polarised): from 9 s (24 atoms, 12 k-points) to 39 s (40 atoms, 16 k-points) on 16 vCPUs (AMD EPYC), summing to 62 min.", "PBEsol+U single point, 3 runs (8 atoms, spin-polarised): from 12 s (48 k-points) to 30 s (200 k-points) on 4 vCPUs (AMD EPYC), summing to 72 s.", "PBEsol+U relaxation (8 atoms, 96 k-points, spin-polarised, 5 steps): 13 s on 16 vCPUs (AMD EPYC).", "PBEsol+U single point with band energies, 2 runs (8 atoms, 200 k-points, spin-polarised): 18 s (bands at 64 k-points) and 34 s (bands at 185 k-points) on 16 vCPUs (AMD EPYC).", "PBEsol+U DFPT permittivity and Born charges with their ground state (8 atoms, 105 k-points, further k-points of its own for the field's response, spin-polarised): 60 s on 16 vCPUs (AMD EPYC).", "phono3py and FourPhonon, phonon Boltzmann transport with three-phonon scattering and randomly sampled four-phonon processes, after a fit of force constants to given forces (8 atoms, 1,170 three-phonon q-points): 13 min on 16 vCPUs (AMD EPYC).", "Together these used 21 vCPU-hours."]}}